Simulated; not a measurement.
{"formula": "UMoB4", "space_group": "Pbam", "property": "Bader charges", "method": {"name": "r²SCAN, with Bader's analysis of the density", "program": "our DFT code", "known_error": "In our tests on over 100 crystals, our DFT code's and VASP's mean charges of an element differed by 0.01 e in the median, and by about 0.3 e at most, in perchlorates, where our DFT code's match a calculation with all the electrons."}, "notes": ["Sites are numbered by element in the order of the structure's list, and are given only where an element's atoms differ by 0.05 e or more.", "A Bader charge is not an oxidation state: in a salt it's usually smaller, and in an alloy it also counts how the atoms share the space.", "Our own script averages the atoms' charges, and gives any maximum of the density on a bond between two like atoms of a non-metal or metalloid to those atoms.", "Electrons between the atoms, as in an electride, count as an atom's unless the density has a maximum there.", "The values leave out spin–orbit coupling.", "The remaining notes are on the crystal's structure and ground state.", "A partly filled 5f shell has several states in r²SCAN, and a calculation can end in one that is up to 0.1 eV per atom above the lowest, with another gap and another ranking of the magnetic orders. In our tests, r²SCAN's volumes for metals with moments on uranium ran from 4% too small to 7% too large.", "DFT can miss strong correlation in the 5f bands of uranium, so the real states at the Fermi level may be quite different.", "r²SCAN can give a metal moments that are too large, or that the real one lacks, and can choose the wrong order."], "caution": "The crystal's structure or ground state is in some doubt; see the notes after the results.", "structure": {"cell": {"a": 5.945, "b": 11.544, "c": 3.692}, "sites": [["U", "4g", 0.1275, 0.1501, 0], ["Mo", "4g", 0.1355, 0.4101, 0], ["B", "4h", 0.0251, 0.6928, 0.5], ["B", "4h", 0.1149, 0.5469, 0.5], ["B", "4h", 0.1333, 0.9674, 0.5], ["B", "4h", 0.2122, 0.8125, 0.5]], "relaxed_in": "r²SCAN", "starting_structure": "a calculated one from the Materials Project"}, "values": {"mean_charges_e": {"U": 1.63, "Mo": 0.72, "B": -0.59}, "charges_of_unlike_sites_e": {"B1": -0.57, "B2": -0.62, "B3": -0.55, "B4": -0.61}, "mean_basin_volumes_Å3": {"U": 17.2, "Mo": 12.7, "B": 8.3}}, "ground_state": {"method": "r²SCAN", "program": "our DFT code", "energy_above_hull_meV_per_atom": 5, "magnetic_order": "antiferromagnetic"}, "notes_on_the_results": {"notes": ["The remaining notes are on the crystal's structure and ground state.", "The ground state's moments on uranium are the spins alone, without the orbital moments that spin–orbit coupling brings. The real moments on uranium, and their order, may be quite different, and in many such metals they vanish."]}, "run_times": {"this_property": ["Our DFT code, r²SCAN single point with Bader charges (48 atoms, 180 k-points, spin-polarised): 3.2 min on 16 vCPUs (AMD EPYC)."]}}